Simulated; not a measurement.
{"formula": "V2Fe3Si", "space_group": "P6_3/mmc", "property": "magnetic moments under pressure", "method": {"name": "r²SCAN, from cells of slightly less and more volume with the shape and atoms relaxed, at 0 K", "program": "dft", "known_error": "In our tests of r²SCAN on three strongly magnetic metals, the net moment's fall with pressure was within 12% of the measured one in two of them, but three times too small in YFe₂, and in 29 crystals whose d ln m/d ln V was 1 or more, another meta-GGA found no magnetic order in half, and typically differed by a factor of two in the rest."}, "notes": ["r²SCAN can give V, Cr or Mn moments that are too large, or that the real metal lacks, and may then make it far too soft. In one test, on ten metals in which a third or more of the atoms were of those elements and had at least 1 μB, three bulk moduli were 24 to 43% below the measured ones, and the rest within 18%.", "The remaining notes are on the crystal's structure and ground state.", "r²SCAN puts the magnetic metals Cr, Fe and Co too low in energy beside many of their compounds, so one that has been made can seem unstable, most of all where that element is among its competing phases.", "r²SCAN can give a metal moments that are too large, or that the real one lacks, and can choose the wrong order."], "caution": "The crystal's structure or ground state is in some doubt; see the notes after the results.", "structure": {"cell": {"a": 4.674, "c": 7.664}, "sites": [["V", "4f", "1/3", "2/3", 0.0624], ["Fe", "6h", 0.8284, 0.6568, 0.25], ["Si", "2a", 0, 0, 0]], "relaxed_in": "r²SCAN", "starting_structure": "a calculated one from the Alexandria database"}, "values": {"log_moment_slope_with_log_volume": 2.97, "hydrostatic_bulk_modulus_GPa": 155}, "ground_state": {"method": "r²SCAN", "program": "dft", "energy_above_hull_meV_per_atom": 86, "magnetic_order": "antiferromagnetic", "kind_of_order_is_decided_in_this_method": false}, "notes_on_the_results": {"notes": ["With 2% less and more volume (steps of 0.02 in ln V), and the shape and atoms relaxed, in the same magnetic order, the pressure changes by +3.32 and −2.89 GPa, which is a bulk modulus of 155 GPa. Each 1% of volume changes a by 0.31% and c by 0.38%.", "The integral of the spin density's size, which is 1.55 μB per atom, changes by −6.13% when squeezed and by +5.77% when stretched, so d ln m/d ln V is 2.97.", "The remaining notes are on the crystal's structure and ground state.", "The magnetic order is undecided, since the lowest states are too close to rank with confidence."]}, "run_times": {"this_property": ["r²SCAN relaxation in a fixed cell, 5 runs (12 atoms, 847 k-points, spin-polarised, 3 steps): 34 s to 2.5 min each on 16 vCPUs (Intel Xeon), summing to 5.7 min."]}}